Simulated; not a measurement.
{"formula": "ZnAs", "space_group": "P-1", "property": "lattice thermal conductivity", "of": {"temperature_K": 600}, "method": {"name": "the phonons' Boltzmann equation with three-phonon, four-phonon and isotope scattering but none by electrons, and wave-like tunnelling between branches, on forces from r²SCAN", "program": "The DFT code, phono3py 4.13 and FourPhonon 1.3, with our own scripts for the force constants", "known_error": "In our tests near 300 K, some in PBEsol, crystals that were too anharmonic for this method or had imaginary modes came out at 0.3 to 4 times the measured value."}, "notes": ["In r²SCAN the crystal has no gap, or one of under 0.1 eV. Heat that electrons carry, which is most of a good metal's, is left out, and so is their scattering of phonons. In our test, InAs, InSb and black phosphorus, whose calculated gaps are under 0.1 eV, came within 13% of their measured conductivities. Cu, TiC and θ-TaN came within 15% of the lattice's part in published calculations that have that scattering, but W was 4 times as high. Al was about 2 to 3.5 times as high as published even without it. TiN, HfN, TaC and NbC, which were checked for their high values, were 4 to 9 times as high as published lattice parts.", "The supercells' electrons are smeared by 0.2 eV, which weakens any anomaly that comes from the Fermi surface.", "Wavevectors q are in the reciprocal axes of the conventional cell."], "caution": "Some of these results are doubtful; see the notes after them.", "values": {"conductivity_W_per_m_K": null}, "structure": {"cell": {"a": 4.184, "b": 4.19, "c": 5.823, "alpha": 107.08, "beta": 91.12, "gamma": 119.58}, "sites": [["Zn", "2i", 0.2217, 0.0644, 0.2072], ["As", "2i", 0.0949, 0.5572, 0.72]], "relaxed_in": "r²SCAN", "starting_structure": "a calculated one from the Alexandria database"}, "ground_state": {"method": "r²SCAN", "program": "dft", "energy_above_hull_meV_per_atom": 46, "magnetic_order": "none"}, "notes_on_the_results": {"notes": ["The conductivity isn't settled, since in displacements as large as thermal motion's at 600 K the cubic forces are 30.9% of the harmonic ones, and we trust force constants of the lattice at rest only up to 30%. The fitted force constants give no imaginary phonon.", "Its phonons' widths are on average 8.4% of their frequencies, where we trust this perturbation theory only up to 8%. Without four-phonon scattering, whose calculated rates are unsure once they are so high, the mean width would be 4.6%. The solution itself came to 1.91 W/(m K), as a mean over directions. That and the figures below may be far off, and count as no values. In our tests, crystals that were too anharmonic mostly came out at 0.4 to 0.9 times their measured conductivities, but CuI at 4 times. The force constants were fitted to the forces in 250 randomly displaced supercells, without the long-range forces of Born charges, which need a gap.", "By direction, the solution came to 2.42 W/(m K) along a, 2.12 along b and 1.15 along c, and its principal values are 0.88, 2.11 and 2.73. The lowest lies 8° from the normal to a and b.", "The heat capacity is 1.97 MJ/(m³ K). In displacements as large as classical thermal motion's, the cubic forces are 31% of the harmonic ones. The strongest bonds set that figure, which says little of a loosely held atom. Over all the modes, most of which carry little heat, the phonons' widths are on average 8.4% of their frequencies, and would be 4.6% without four-phonon scattering. Four-phonon collisions make 33% of the scattering of those that carry the heat.", "Half of the heat is carried by phonons below 45 cm⁻¹, and nine tenths below 132, in a spectrum that reaches 255. Half is carried by free paths of over 13 nm, in modes that hold 1.3% of the heat capacity. Half is carried by phonons that are faster than 2.3 km/s, and half by those that live longer than 5.8 ps. These medians follow whichever modes still carry the heat, so more scattering can raise them. Those figures are of the mean over directions. In the worst one, half of the heat is carried by modes that hold 0.38% of the heat capacity, and the carriers' velocities have a median component that way of 1.3 km/s, and their lifetimes a median of 7.5 ps. In the best, those are 1.1%, 1.9 km/s and 4.7 ps.", "By frequency, in steps of 20 cm⁻¹ from zero, the shares of the heat are 17, 28, 23, 14, 3, 3, 5, 3 and 1%, with 4% above 180. By branch, counted from the lowest at each wavevector, the first 6 carry 17, 39, 19, 6, 2 and 9%, and the other 6 together 7%.", "These are the 8 modes with the largest shares of the heat on this mesh of 3,757 wavevectors, each with its number of equivalent wavevectors, its frequency, speed and lifetime, and their joint share: branch 2 at q = (1/17, −1/17, 0), ×2, 14 cm⁻¹, 2.5 km/s, 170 ps, 3.2%; branch 2 at q = (1/17, 0, 0), ×2, 14 cm⁻¹, 2.5 km/s, 140 ps, 2.7%; branch 3 at q = (0, 1/17, 0), ×2, 27 cm⁻¹, 4.8 km/s, 25 ps, 1.6%; branch 2 at q = (0, 1/17, 0), ×2, 15 cm⁻¹, 2.5 km/s, 90 ps, 1.6%; branch 3 at q = (1/17, −1/17, 0), ×2, 26 cm⁻¹, 4.7 km/s, 23 ps, 1.5%; branch 3 at q = (1/17, 0, 0), ×2, 28 cm⁻¹, 5.0 km/s, 18 ps, 1.3%; branch 1 at q = (1/17, 0, 0), ×2, 10 cm⁻¹, 2.6 km/s, 47 ps, 0.9%; branch 2 at q = (0, 1/17, −1/13), ×2, 15 cm⁻¹, 2.6 km/s, 48 ps, 0.9%. The modes nearest Γ also stand for the longer waves that the mesh misses, so their shares, and those of the lowest frequencies, depend on the mesh. The four-phonon rates are sampled at random, so the lifetime and share of a mode that is scattered mostly that way can be far off.", "It would be 65% higher without four-phonon scattering, the same with one isotope of each element, and 2% lower by relaxation times, which treat every collision as resisting the flow. Tunnelling between modes gives 8% of it, or 0.16 W/(m K), which is left out of the shares of the heat above. Our own correction for the longest sound waves, which phono3py's mesh samples poorly, gives 10% of the conductivity. In grains of 100 nm, whose walls scatter every phonon, it is 1.49 W/(m K), or 78% as much. That includes 0.16 W/(m K) of tunnelling, which was calculated again with the walls' scattering added to the modes' widths. Of the heat in those grains, tunnelling aside, half is carried below 54 cm⁻¹ and nine tenths below 145, and the lowest three branches carry 69%. With tunnelling, the conductivity within such a grain is 1.85 W/(m K) along a, 1.65 along b and 0.92 along c. Tunnelling isn't calculated again for the mean values without four-phonon scattering and with one isotope of each element, but is held at 0.16 W/(m K).", "By the fitted force constants, the lowest optical mode at Γ is 42 cm⁻¹, with 54% of its kinetic energy on Zn and 46% on As; and the lowest mode of the waves that double the cell, at q = (0, 0, 1/2), is 29 cm⁻¹, with 51% of its kinetic energy on As and 49% on Zn. Under 40 cm⁻¹ the fit can be off by tens of cm⁻¹, and can hide a weak instability. A mode can be low because its atoms are heavy, so these shares needn't show which atom is held most loosely.", "At 600 K its phonons are strongly damped. Heat then also shifts their frequencies, which is left out, and can change the value by a third or more.", "A separate calculation of its harmonic spectrum, by frozen waves, found no imaginary mode at its own wavevectors.", "The remaining notes are on the crystal's structure and ground state.", "Another structure of this formula, a measured one (COD 4340532) in space group Pbca, lies 22 meV per atom below the crystal."]}, "run_times": {"this_property": ["Drawing of randomly displaced supercells: 1 s on 4 vCPUs (AMD EPYC).", "r²SCAN single point, 230 runs: from 6 s (16 atoms, 60 k-points) to 1.7 min (32 atoms, 100 k-points) on 16 vCPUs, summing to 78 min.", "r²SCAN single point, 24 runs (16 atoms): from 12 s (36 k-points) to 31 s (48 k-points) on 4 vCPUs, summing to 8.1 min.", "phono3py and FourPhonon, phonon Boltzmann transport with three-phonon scattering and randomly sampled four-phonon processes, after a fit of force constants to given forces (4 atoms, 3,757 three-phonon q-points): 15 min on 16 vCPUs (AMD EPYC).", "Together these used 25 vCPU-hours."]}}